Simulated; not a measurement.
{"formula": "PdPt4Cu", "space_group": "P4/mmm", "property": "optical response and colour of a metal", "method": {"name": "r²SCAN", "program": "dft", "known_error": "In our tests on 21 metals, its reflectance near 633 nm missed the measured one by 4 percentage points in the median, but by 19 to 28 in copper, TiN and AuAl₂, and in an earlier test by 38 in VN."}, "notes": ["The spectrum is that of independent particles, without local fields or spin–orbit coupling. The free electrons' damping isn't calculated, but taken as 0.1 eV. The transitions between bands are smeared by 0.1 eV, and their lifetimes, which would smooth peaks and dips, are left out.", "A reflectance is a flat surface's at normal incidence, and the colour is that of its mirror reflection in daylight. They and ε are means over polarisations. The film is free-standing and has that mean ε, and the sunlight is AM1.5G. The sphere is far smaller than the wavelength, and a value for a range is a mean over photon energy.", "These are the figures of the magnetic order that is given, and can change much with that order. The plasma energy and colour can be far off if the moments are false.", "The lowest plasmon is taken as the first energy at which ε₁ rises through zero with an ε₂ under 2, or under 5 if that zero is sharp."], "caution": "The crystal's structure or ground state is in some doubt; see the notes after the results.", "structure": {"cell": {"a": 2.756, "c": 11.544}, "sites": [["Pd", "1a", 0, 0, 0], ["Pt", "2g", 0, 0, 0.3456], ["Pt", "2h", 0.5, 0.5, 0.1712], ["Cu", "1d", 0.5, 0.5, 0.5]], "relaxed_in": "r²SCAN", "starting_structure": "a calculated one from the Alexandria database"}, "values": {"unscreened_plasma_energy_of_free_electrons_eV": 6.55, "least_unscreened_plasma_energy_over_polarisations_eV": 5.75, "polarisation_of_plasmon_and_onset": "across c", "lowest_plasmon_eV": null, "interband_onset_eV": null, "reflectance_percent": {"450 nm": 67, "550 nm": 73, "633 nm": 76, "650 nm": 76}, "permittivity_at_633_nm": {"ε1": -21, "ε2": 20}, "interband_ε2": {"0.5 eV": 121, "0.75 eV": 69, "1 eV": 51, "1.25 eV": 38, "1.5 eV": 31, "2 eV": 19, "3 eV": 11, "5 eV": 4.7}, "plasmonic_quality_−ε1/ε2_at_633_nm": 1.0, "colour_CIELAB": {"L*": 88, "a*": 0, "b*": 5, "C*": 5}, "sunlight_absorbed_by_an_opaque_piece_percent": 23, "daylight_through_a_10_nm_film_percent": 20, "width_of_hyperbolic_range_eV": 0.0, "absorption_of_a_small_sphere_in_water_um2_per_um3": {"400 to 700 nm": 13, "700 to 1350 nm": 2.3}, "mean_interband_ε2_from_800_to_2500_nm": 56}, "ground_state": {"method": "r²SCAN", "program": "dft", "energy_above_hull_meV_per_atom": 47, "magnetic_order": "ferromagnetic", "kind_of_order_is_decided_in_this_method": false}, "notes_on_the_results": {"notes": ["The free electrons' plasma energy is 6.55 eV (6.9 across c and 5.7 along c). The plasmon is given for light polarised across c, where the crystal conducts best. That polarisation's ε₁ first rises through zero at 6.08 eV, but with an ε₂ of 3.8 that is too damped to count as a plasmon. With such a loss a zero counts only if its width is under a fifth of its energy, and this one's width is 3.34 eV. That polarisation has no plasmon up to 24 eV.", "For light polarised across c, the ε₂ of the transitions between bands is already over 1 at 0.3 eV, the lowest energy that is looked at, so no onset is given.", "At 633 nm, depending on the polarisation, it reflects 77% across c and 73% along c, a contrast of 4 points.", "The absorption of a small sphere of it in water has no strong, clear peak between 0.5 and 5 eV, but rises to 108 μm² per μm³ by 5 eV. The sphere's plasmon needs ε₁ near −3.5 and a small ε₂.", "From 6.08 eV to 6.20 eV, ε₁ is negative for one polarisation and positive for another. But to count as hyperbolic it has to be larger in size than ε₂ in both, and no such range is 0.05 eV wide. Within that stretch it comes nearest at 6.15 eV, where ε is 0.14 + 3.8i across c and −0.15 + 3.7i along c.", "The remaining notes are on the crystal's structure and ground state.", "The magnetic order is undecided, since the lowest states are too close to rank with confidence. DFT often gives a metal weak moments that the real one lacks, so this one's may not be real.", "Spin–orbit coupling takes the ground state's largest spin moment from 0.34 to 0.09 μB."]}, "run_times": {"this_property": ["r²SCAN single point with independent-particle optics (6 atoms, 1,296 k-points, 324-point k-mesh for the optics, 111 bands, k·p interpolation between the k-points, spin-polarised): 2.0 min on 4 vCPUs (AMD EPYC)."]}}